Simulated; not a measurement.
{"formula": "Sr6BiSb2P", "space_group": "P2_1/c", "property": "relaxed structure and formation energy", "method": {"name": "r²SCAN+rVV10", "program": "dft"}, "notes": ["A learned potential took the relaxation's first steps, and DFT finished it. No distortion of lower symmetry was looked for, except any that an order of spins or orbitals brings, so the crystal may be unstable against one.", "The values with spin–orbit coupling rest on a further run, with no atom moved. All the others leave it out.", "The hull is built from a list of measured and predicted phases of these elements, in the same method. Most of those were relaxed by a learned potential and then loosely by DFT, which in a few left the potential's cell as it was.", "Without spin–orbit coupling, which lowers free atoms of Tl, Pb, Bi and Po, the cohesive energy is too high.", "A label such as Sr1 counts that element's sites, in the structure's order.", "Our list of phases has no other structure of this formula, so none was compared.", "Without spin–orbit coupling, the gap in r²SCAN+rVV10 of a compound of Pb, Bi or Po can be far wider than the real one, as it is in PbTe and Bi₂Te₃.", "With spin–orbit coupling a gap in r²SCAN+rVV10 is usually too narrow, so it needn't be nearer the real one than the gap without."], "structure": {"cell": {"a": 8.002, "b": 8.583, "c": 13.835, "beta": 124.78}, "sites": [["Sr", "4e", 0.1321, 0.178, 0.4358], ["Sr", "4e", 0.25, 0.7016, 0.4243], ["Sr", "4e", 0.4055, 0.0726, 0.2612], ["Bi", "2a", 0, 0, 0], ["Sb", "4e", 0.2207, 0.0779, 0.7463], ["P", "2d", 0.5, 0, 0.5]], "relaxed_in": "r²SCAN+rVV10", "before_relaxation": {"source": "a calculated one from the Alexandria database", "space_group": "P2_1/c", "cell": {"a": 8.048, "b": 8.638, "c": 13.961, "beta": 124.53}, "sites": [["Sr", "4e", 0.1328, 0.1766, 0.436], ["Sr", "4e", 0.2495, 0.7024, 0.423], ["Sr", "4e", 0.4059, 0.0717, 0.262], ["Bi", "2a", 0, 0, 0], ["Sb", "4e", 0.2185, 0.0788, 0.7454], ["P", "2d", 0.5, 0, 0.5]]}}, "values": {"formation_energy_eV_per_atom": -1.169, "energy_above_hull_meV_per_atom": 70, "cohesive_energy_eV_per_atom": 3.5, "band_gap_eV": 1.05, "gap_is_direct": true, "least_direct_gap_eV": 1.05, "density_g_per_cm3": 4.29, "volume_Å3_per_atom": 39.02, "magnetic_order": "none", "formation_energy_with_spin_orbit_eV_per_atom": -1.166, "band_gap_with_spin_orbit_eV": 0.84, "least_direct_gap_with_spin_orbit_eV": 0.89, "dimensions_of_bonding": 3, "is_polar": false, "nearest_neighbours_Å": {"Sr–P": 2.97, "Sr–Bi": 3.24, "Sr–Sb": 3.3}, "neighbours": {"Sr1": "1 P at 2.97 Å, 1 Bi at 3.26 Å and 3 Sb (1 at 3.32, 1 at 3.73 and 1 at 4.03 Å)", "Sr2": "1 P at 3.04 Å, 1 Bi at 3.24 Å, 3 Sb (1 at 3.35, 1 at 3.63 and 1 at 4.22 Å) and 4 Sr at 4.07 to 4.28 Å", "Sr3": "1 P at 3.00 Å, 1 Bi at 3.26 Å and 2 Sb at 3.30 and 3.31 Å [SrPBiSb₂, with angles of 89 to 137°]", "Bi": "6 Sr (2 at 3.24 and 4 at 3.26 Å) [octahedron, angles 82 to 98°]", "Sb": "8 Sr at 3.30 to 4.22 Å", "P": "6 Sr (2 at 2.97, 2 at 3.00 and 2 at 3.04 Å) [PSr₆ octahedron, angles 85 to 95°]"}, "lowest_mixture_of_other_formulas": [{"formula": "Sr3Sb2", "space_group": "Pnma", "share_of_atoms": 0.5, "formation_energy_eV_per_atom": -1.257, "structure_is_by_analogy": true}, {"formula": "Sr3BiP", "space_group": "Pnma", "share_of_atoms": 0.5, "formation_energy_eV_per_atom": -1.222, "structure_is_by_analogy": true}], "energy_above_that_mixture_meV_per_atom": 70}, "notes_on_the_results": {"notes": ["The formation energy is relative to fcc Sr (ferromagnetic in r²SCAN+rVV10, unlike the real metal; the moments lower that metal by about 8 meV per Sr atom), rhombohedral Bi, rhombohedral Sb and black P (measured enthalpies usually start from red P or else from white P, which lies higher).", "No moments survive from a start with parallel spins.", "The band gap is direct, at Γ.", "Spin–orbit coupling changes the gap by at most a third, and on average narrows the direct gaps by under a third of the least one, so the bands are taken not to be inverted by it."], "on_the_method": {"known_error": "On compounds with a large volume per atom in our tests, it missed measured formation enthalpies by 0.06 eV per atom and volumes by 1.7% on average. Its competing phases and elements may have used any of our builds. Put on one zero, their energies agreed within 0.13 meV per atom in nine of ten, but about one magnetic run in fifty ended in another state."}}, "run_times": {"relaxation_and_ground_state": ["The learned potential PET-MAD, first guess at the structure, which DFT may not use (20 atoms): 15 s on 4 vCPUs (AMD EPYC).", "r²SCAN+rVV10 single point (20 atoms, 12 k-points, spin-polarised): 11 s on 16 vCPUs (AMD EPYC).", "r²SCAN+rVV10 single point (20 atoms, 8 k-points): 16 s on 4 vCPUs (AMD EPYC).", "r²SCAN+rVV10 relaxation, 2 runs (20 atoms): 19 s (12 k-points, 7 steps) and 22 s (60 k-points, 2 steps) on 16 vCPUs (AMD EPYC).", "r²SCAN+rVV10 single point with band energies, 2 runs (20 atoms, 12 k-points): 13 s (bands at 27 k-points) and 22 s (bands at 55 k-points) on 16 vCPUs (AMD EPYC).", "r²SCAN+rVV10+SOC single point with band energies, 2 runs (20 atoms, 8 k-points): 28 s (with a search for the band edges over many further k-points) and 30 s (bands at 11 k-points) on 16 vCPUs (AMD EPYC).", "Together these used 41 vCPU-minutes."]}}